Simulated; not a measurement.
{"step": "cyclo[C(CH(CH)(CH2))CCHC(CH3)(O)CCH]* → CH3C(O)CCHC(CCH)CH(CH)CH2*", "face": "Ru(10-15)", "about": "Part of a network of reactions for the thermal atomic layer deposition of Ru on itself. The slab was cut from the crystal at rev-vdW-DF2's lattice (a = 2.711, c = 4.276 Å), and is 7.2 Å thick, with its lowest 50% of atoms held. It has narrow (0001) terraces, between steps of both close-packed sorts. In rev-vdW-DF2's tests of this slab with Cl, CO and an adatom, a finer k-mesh than the energies' moved an energy of adsorption by up to 0.01 eV (0.6%), a wider cell (where the site was the same) by 0.01 eV (0.6%), and more held layers by 0.13 eV (7.0%), where the percentages are of those energies' mean size.", "method": "Plane-wave PAW DFT in our DFT code. rev-vdW-DF2 made the structures and vibrations, from starts that learned potentials proposed, and r²SCAN+rVV10, optB88-vdW and RPBE are single points on those structures. optB88-vdW is close kin to rev-vdW-DF2, so their agreement shows little, and RPBE has no dispersion, so it binds large fragments too weakly. A star marks what is adsorbed. Each fragment is alone in its cell on a clean face, where a film that grows is crowded and rough. Energies are electronic, with no zero-point energy unless they say so. The slab is Ru100, with its lowest 50 atoms held, in a cell of 1.69 nm² by 25 Å, with a dipole correction. Its k-mesh is 2×2 shifted for structures and 2×2 shifted for energies, which are extrapolated from a Gaussian smearing of 0.2 eV. Each energy had a search for lower electronic states. rev-vdW-DF2's also tested for a magnet, and the other methods have spin only where it found one. Wavenumbers are with the slab held still, so by the reduced mass the stretch of a bond to one of its atoms is too low, by up to about half where that atom is much the lighter. Reactants and products are each at their lowest found, and apart, from runs that aren't among those timed here. Atoms count as bonded within 1.22 times the sum of their covalent radii plus 0.1 Å, and hollows of different stacking aren't told apart.", "search": "The learned potential PET-MAD began 18 scans and 40 guesses with the bonds half made, and refined the lowest, which it also tried at 24 other places. Another learned potential climbed from 32 copies of the lowest tops. DFT tried 3 of the lowest paths, and a lower one may exist. Moves between sites and conformers are taken to be faster than the step. One calculator jumped between all these structures, which is the likely cause of any warning on its trajectory's energy.", "known_errors": ["Against 15 barriers of small molecules on Ru, Rh, Ir and NiAl, derived from measurements (three are those of functionals that match molecular beams, one of them RPBE), the mean absolute error was 0.41 eV (46% of the mean size) in rev-vdW-DF2, 0.50 (55%) in r²SCAN+rVV10, 0.35 (39%) in optB88-vdW and 0.16 (18%) in RPBE. On average rev-vdW-DF2 put the 7 from the gas 0.56 eV (77%) too low, the 5 splittings on the surface 0.29 eV (31%) too low and the 3 recombinations 0.28 eV (22%) too high. In rev-vdW-DF2, 29 differences between them of over 0.2 eV (0.87 on average) were 58% off, and 86% had the right sign. So rev-vdW-DF2 missed our pass mark (0.2 eV and 25%, with differences under 50% off and 85% right in sign). RPBE met it. Trends between faces are barely tested. No measured case had a halogen, a precursor or a large ligand, or was on Mo or a silicide.", "A random 162 steps were searched again on PET-MAD alone, about three times as hard and from another seed. In rev-vdW-DF2 its top was over 0.1 eV lower (about 14% of a typical barrier) in 24, and that much higher in 11. Only 10 of the lower ones were converged saddles that lead to the products, and those were at most 0.5 eV lower.", "As a test of the program alone, VASP made r²SCAN+rVV10 single points on the same structures for 1099 steps of smaller fragments without spin. Its barriers differed from our DFT code's by a mean 0.004 eV (0.6% of their mean size), and by at most 0.03."], "outcome": "The top is a saddle that was converged on DFT's forces, with a negative curvature along its mode. DFT relaxations from its two sides gave the structures before and after it. Those could stop at 0.05 eV/Å, so either may be a shelf and no true minimum.", "top_above_the_reactants_eV": {"rev-vdW-DF2": 1.05, "r²SCAN+rVV10": 1.12, "optB88-vdW": 1.03, "RPBE": 1.0, "range": "0.12 eV, 11% of their mean size (0.09 eV without RPBE)"}, "reaction_energy_eV": {"rev-vdW-DF2": -0.44, "r²SCAN+rVV10": -0.38, "optB88-vdW": -0.48, "RPBE": -0.72, "range": "0.34 eV, 67% of their mean size (0.10 eV without RPBE)", "signs": "agree"}, "rates": {"about": "By transition-state theory, at kT/h over the highest in free energy of the top and the two sides, with no tunnelling, diffusion or count of equivalent paths. Where two fragments meet, a constant is per site, and is to be multiplied by both coverages. The adsorbate's atoms vibrate harmonically on a rigid slab, with imaginary modes and those under 50 cm⁻¹ raised to that, which understates the entropy of what is loosely bound.", "°C": [200, 300, 400], "forward": {"rev-vdW-DF2_zero_point_change_to_the_top_eV": -0.09, "rev-vdW-DF2_prefactor_over_the_top_at_300_°C_per_s": "3.2e+13", "log10_rate_constant_per_s": {"rev-vdW-DF2": [3.2, 5.1, 6.4], "r²SCAN+rVV10": [2.4, 4.4, 5.9], "optB88-vdW": [3.4, 5.2, 6.6], "RPBE": [3.7, 5.5, 6.8], "range": [1.3, 1.1, 0.9], "range_without_RPBE": [1.0, 0.8, 0.7]}}, "backward": {"rev-vdW-DF2_zero_point_change_to_the_top_eV": -0.02, "rev-vdW-DF2_prefactor_over_the_top_at_300_°C_per_s": "1.3e+12", "log10_rate_constant_per_s": {"rev-vdW-DF2": [-3.5, -0.8, 1.1], "r²SCAN+rVV10": [-3.7, -1.0, 1.0], "optB88-vdW": [-3.8, -1.0, 1.0], "RPBE": [-6.0, -2.9, -0.6], "range": [2.5, 2.1, 1.7], "range_without_RPBE": [0.3, 0.2, 0.1]}}}, "in_rev-vdW-DF2": {"apart": {"cyclo[C(CH(CH)(CH2))CCHC(CH3)(O)CCH]*": "C to 2 Ru (×4); C to 1 Ru (×3); O to 2 Ru", "CH3C(O)CCHC(CCH)CH(CH)CH2*": "C to 2 Ru (×5); C to 1 Ru (×2); O to 1 Ru"}, "along_the_path": {"before": {"eV_against_the_top_on_the_structures_mesh": -1.05, "parting_C10–C12_Å": 1.54, "bonded": "C to 2 Ru (×4); C to 1 Ru (×3); O to 2 Ru"}, "top": {"eV_against_the_top_on_the_structures_mesh": 0.0, "parting_C10–C12_Å": 2.2, "bonded": "C to 2 Ru (×4); C to 1 Ru (×3); O to 2 Ru"}, "after": {"eV_against_the_top_on_the_structures_mesh": -1.05, "parting_C10–C12_Å": 3.48, "bonded": "C to 2 Ru (×4); C to 1 Ru (×4); O to 2 Ru"}}, "at_the_top": {"bonds_to_the_slab_Å": {"C1–Ru(s)": [2.04, 2.07], "C5–Ru(s)": [2.17, 2.5], "C8–Ru(s)": [2.22], "C9–Ru(s)": [2.05, 2.25], "C10–Ru(s)": [2.03], "O17–Ru(s)": [2.09, 2.23], "C18–Ru(s)": [2.12, 2.16], "C19–Ru(s)": [2.42]}, "own_bonds_Å": {"C1–C3": 1.54, "C3–C5": 1.56, "C3–C8": 1.52, "C8–C9": 1.47, "C9–C10": 1.39, "C12–C13": 1.51, "C12–O17": 1.35, "C12–C18": 1.46, "C8–C19": 1.42, "C18–C19": 1.48}, "bader_charge_e": -1.68, "bader_charges_e": {"C1": -0.35, "C3": 0.08, "C5": -0.26, "C8": -0.1, "C9": -0.21, "C10": -0.29, "C12": 0.59, "C13": 0.03, "O17": -1.06, "C18": -0.28, "C19": -0.09}, "work_function_eV": {"clean": 4.87, "with_it": 4.31}, "d_band_centre_of_the_bonded_atoms_when_clean_eV": -1.45, "largest_move_of_a_slab_atom_Å": 0.15, "wavenumbers_cm-1": "548i 118 144 161 179 207 230 257 270 322 362 380 394 419 436 463 480 512 526 531 535 576 593 619 631 664 704 747 808 826 853 895 913 948 983 987 1033 1063 1072 1095 1152 1176 1207 1219 1239 1333 1342 1349 1354 1416 1431 2684 2837 2933 2942 2950 2981 2998 3033 3110", "structure_Å": "C1 0.00 0.00 1.54; H2 -0.75 -0.44 2.22; C3 1.41 0.28 2.09; H4 1.46 0.36 3.20; C5 2.19 -0.96 1.57; H6 2.18 -1.79 2.29; H7 3.28 -0.73 1.38; C8 1.79 1.60 1.44; C9 0.60 2.42 1.17; C10 0.49 3.80 1.23; H11 0.15 4.53 1.97; C12 2.55 4.58 1.35; C13 2.67 4.70 2.86; H14 2.59 3.72 3.34; H15 3.66 5.13 3.11; H16 1.90 5.37 3.25; O17 2.30 5.76 0.73; C18 3.27 3.52 0.66; C19 3.07 2.13 1.10; H20 3.95 1.50 1.26; Ru(s) -0.76 1.30 0.12; Ru(s) 0.66 -1.24 0.05; Ru(s) 3.10 -1.29 -0.73; Ru(s) 1.84 1.11 -0.72; Ru(s) 0.45 3.52 -0.79; Ru(s) 1.80 5.73 -1.44; Ru(s) 3.87 6.82 -0.15; Ru(s) 3.09 3.33 -1.44; Ru(s) 5.10 4.38 -0.14"}}, "run_times": ["a search for a fragment's poses with the learned potential PET-MAD (120 atoms): 945 s on 16 vCPUs (AMD EPYC).", "a search for a step's saddles with the learned potential PET-MAD (120 atoms): 1,609 s on 16 vCPUs (AMD EPYC).", "rev-vdW-DF2 search for a saddle and its ends in our DFT code, with the learned potential PET-MAD choosing the steps, 2 runs (120 atoms): 868 to 1,266 s each on 16 vCPUs (AMD EPYC).", "rev-vdW-DF2 relaxation of a slab in our DFT code (100 atoms): 60 s on 16 vCPUs (AMD EPYC).", "rev-vdW-DF2 single point on a slab in our DFT code, with a search for lower electronic states, 3 runs (100 to 120 atoms): 44 to 1,673 s each on 16 vCPUs (AMD EPYC, Intel Xeon).", "r²SCAN+rVV10 single point on a slab in our DFT code, with a search for lower electronic states, 2 runs (100 to 120 atoms): 226 to 317 s each on 16 vCPUs (AMD EPYC).", "optB88-vdW single point on a slab in our DFT code, with a search for lower electronic states, 2 runs (100 to 120 atoms): 54 to 108 s each on 16 vCPUs (AMD EPYC).", "RPBE single point on a slab in our DFT code, with a search for lower electronic states, 2 runs (100 to 120 atoms): 59 to 103 s each on 16 vCPUs (Intel Xeon).", "searches for saddles and their ends with a learned potential, and not DFT (120 atoms): 15 s on one shared H100.", "rev-vdW-DF2 force constants of an adsorbate by finite differences in our DFT code, 4 runs (120 atoms): 1,035 to 2,124 s each on 16 vCPUs (AMD EPYC, Intel Xeon)."]}